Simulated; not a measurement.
{"formula": "WIr3", "space_group": "P6_3/mmc", "property": "vacancy", "of": {"defect": "W vacancy", "charge": 0}, "method": {"name": "r²SCAN supercell, relaxed in a fixed cell", "program": "dft", "known_error": "In 25 pure metals the vacancy's energy was 0.3 eV from the measured one on average and up to 1.1 eV off; no alloy or metallic compound was checked, and of magnetic compounds only two oxides, whose O vacancies were 0.3 and 0.9 eV too high."}, "notes": ["It is in a supercell of 48 atoms that repeats every 9.5 Å.", "In the compound the chemical potential of W is at most its element's, and wherever it is lower, the vacancy costs less by as much.", "The values leave out spin–orbit coupling."], "values": {"formation_energy_with_its_atom_put_in_its_element_eV": 2.26, "the_same_with_no_atom_moved_eV": 2.39, "element_as": "bcc W (space group Im-3m)", "change_of_net_moment_muB": 0.0}, "structure": {"cell": {"a": 5.507, "c": 4.399}, "sites": [["W", "2c", "1/3", "2/3", 0.25], ["Ir", "6h", 0.8336, 0.6672, 0.25]], "relaxed_in": "r²SCAN", "starting_structure": "a measured one from the Crystallography Open Database"}, "ground_state": {"method": "r²SCAN", "program": "dft", "energy_above_hull_meV_per_atom": 0, "magnetic_order": "none"}, "notes_on_the_results": {"notes": ["Relaxing moves the nearest atoms: 12 Ir by under 0.01 Å on average.", "A learned potential (PET-OMat) gave DFT its first guess, and found no other low minimum by pushing the atoms around this vacancy."]}, "run_times": {"this_property": ["The learned potential PET-OMat, relaxations of a supercell with a vacancy (47 atoms, 1 defect position): 25 s on 16 vCPUs (AMD EPYC).", "r²SCAN relaxation in a fixed cell, 2 runs (25 k-points): 56 s (48 atoms, 3 steps) and 2.4 min (47 atoms, 4 steps) on 16 vCPUs.", "r²SCAN single point, 3 runs (47 atoms): from 2.0 min (25 k-points, spin-polarised) to 4.6 min (6×6×6 k-mesh) on 16 vCPUs, summing to 9.5 min.", "r²SCAN single point, 3 runs: from 7 s (8 atoms, 150 k-points) to 2.4 min (47 atoms, 25 k-points) on 4 vCPUs, summing to 2.8 min.", "Together these used 3.7 vCPU-hours.", "Its runs, timed or not, include those on the perfect crystal, but not any shared ones behind its element's energy."]}}